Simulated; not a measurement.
{"formula": "C5H5AgN2O4", "space_group": "C2/c", "property": "refractive index and optical absorption", "method": {"name": "r²SCAN+rVV10 by independent particles, moved to HSE06's gap, without excitons, local fields, phonons or spin–orbit coupling", "program": "dft", "known_error": "In our tests on 54 crystals with direct gaps over 1.2 eV, it missed the refractive index measured below the gap by 3% on average, while Abbe numbers were about a quarter too high, and absorption near the edge was often only half the measured."}, "notes": ["Local fields would lower the index and the absorption most for light polarised perpendicular to its chains.", "The onsets share the error of HSE06's gap. In our tests on 80 compounds of Cu or Ag, HSE06 missed the measured gap by 0.35 eV on average, and was usually too narrow.", "Coordinates of k are in the reciprocal axes of the conventional cell.", "The remaining notes are on the crystal's structure and ground state.", "r²SCAN+rVV10 puts Cu's and Ag's filled d levels too high, so such a compound's gap is typically 0.6 to 1.1 eV too narrow, and can close."], "caution": "The crystal's structure or ground state is in some doubt; see the notes after the results.", "values": {"refractive_index_at_long_wavelengths": 1.79, "electronic_permittivity": 3.19, "refractive_index_at_589_nm": 1.83, "refractive_index_at_589_nm_by_polarisation": {"along b": 1.63, "at 41° from a": 1.82, "at 27° from c": 2.01}, "birefringence_at_long_wavelengths": 0.343, "birefringence_at_589_nm": 0.381, "abbe_number": 27, "onset_of_direct_absorption_at_1_per_μm_eV": 4.42, "onset_above_band_gap_eV": 0.43, "onset_of_direct_absorption_at_10_per_μm_eV": 4.96, "direct_absorption_at_589_nm_per_μm": 0, "efficiency_of_an_ideal_solar_cell_0.5_μm_thick_by_direct_absorption_percent": 0.0}, "structure": {"cell": {"a": 18.781, "b": 3.485, "c": 21.28, "beta": 103.65}, "sites": [["Ag", "8f", 0.0599, 0.1289, 0.0507], ["C", "8f", 0.061, 0.6005, 0.8514], ["C", "8f", 0.086, 0.4786, 0.9166], ["C", "8f", 0.1043, 0.5549, 0.8088], ["C", "8f", 0.1574, 0.3156, 0.9341], ["C", "8f", 0.1982, 0.2766, 0.8892], ["O", "8f", 0.0461, 0.5131, 0.9577], ["O", "8f", 0.1006, 0.1036, 0.6792], ["O", "8f", 0.1509, 0.275, 0.6013], ["O", "8f", 0.2019, 0.4324, 0.7006], ["N", "8f", 0.1512, 0.2691, 0.6616], ["N", "8f", 0.1714, 0.3942, 0.8278], ["H", "8f", 0.0074, 0.2677, 0.3364], ["H", "8f", 0.0889, 0.3568, 0.2587], ["H", "8f", 0.1784, 0.2148, 0.9832], ["H", "8f", 0.201, 0.3579, 0.7936], ["H", "8f", 0.2521, 0.1463, 0.8991]], "relaxed_in": "r²SCAN+rVV10", "starting_structure": "a measured one from the Crystallography Open Database"}, "ground_state": {"method": "r²SCAN+rVV10", "program": "dft", "energy_above_hull_meV_per_atom": 442, "magnetic_order": "none"}, "notes_on_the_results": {"notes": ["Every transition is moved up by 1.32 eV, which makes the least direct gap 4.18 eV, as in HSE06. The band gap in HSE06 is 3.99 eV, and without phonons nothing is absorbed between the two.", "The transition across r²SCAN+rVV10's least direct gap, at the zone-boundary point k = (0.5, 0.5, 0), is weak: its Kane energy 2|p|²/m is 0.02 eV, as a mean over polarisations. That is summed over the 2 transitions within about 0.03 eV of the lowest. The first transition at that point whose mean Kane energy is 1 eV or more lies 1.19 eV higher.", "Some polarisation reaches 1 per μm at 4.29 eV, and at 4.46 eV all of them do, a spread of 0.18 eV. The first polarisation lies along b and the last along b, 0° apart. In between, the strongest absorption falls back to 1.3 per μm, at 4.39 eV.", "Up to 11 eV, the mean ε₂, smoothed by 0.1 eV, has peaks of 4.1 at 5.4 eV, 5.5 at 7.1 eV and 2.0 at 10.1 eV.", "The remaining notes are on the crystal's structure and ground state.", "The crystal's relaxation moved far from the starting structure.", "Its volume ends 7% smaller than in the measured structure from which it began. The calculation leaves out thermal and zero-point expansion."]}, "run_times": {"this_property": ["HSE06 single point with band energies (68 atoms, 20 k-points, bands at 4 k-points): 94 s on 32 vCPUs (AMD EPYC).", "r²SCAN+rVV10 single point with independent-particle optics (68 atoms, 40 k-points, 20-point k-mesh for the optics, 320 bands, k·p interpolation between the k-points): 69 s on 16 vCPUs (AMD EPYC).", "r²SCAN+rVV10 single point with independent-particle optics (68 atoms, 40 k-points, 1 k-point for the optics, 95 empty bands): 50 s on 16 vCPUs (AMD EPYC).", "Together these used 82 vCPU-minutes."]}}